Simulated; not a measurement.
{"formula": "Sr2In2O5", "space_group": "Ima2", "property": "point defect", "of": {"defect": "interstitial H"}, "method": {"name": "HSE06 supercell at one k-point, with the atoms held where r²SCAN left them after a search in PBEsol, and corrected for its size", "program": "VASP 6.6.1, with our DFT code for the band gap and the permittivities, and pydefect 0.10.1 for the correction", "known_error": "Hydrogen's levels were 0.09 eV from measured ones on average in eight semiconductors."}, "notes": ["Charges from +1 to −1 were calculated, in a supercell of 90 atoms whose images lie 12.2 Å apart. There, at one mean-value k-point, away from Γ, VASP relaxed twelve defect structures with PBEsol, and then, with r²SCAN, the best at each charge that the defect held. A relaxation stops, often at its first step in the second functional, once it is predicted to gain under 4 meV more in the first or 8 meV in the second, and that gain is counted. One that runs out of steps may have up to 50 meV left. The size correction (after Kumagai and Oba) uses a static permittivity of 11.4 to 15.8 by axis.", "Only its likeliest places were calculated, so a lower one may have been missed. Only the nearest neighbours are listed, so longer bonds may be left out.", "A shallow level's depth isn't the hybrid's own, since the model takes its mass and permittivity from the study in r²SCAN.", "The remaining notes are on the crystal's structure and ground state.", "The gap of an oxide of Zn, Cd, In or tetravalent Sn in r²SCAN is often half the real one."], "structure": {"cell": {"a": 15.862, "b": 6.066, "c": 5.837}, "sites": [["Sr", "8c", 0.107, 0.025, 0], ["In", "4a", 0, 0, 0.4866], ["In", "4b", 0.25, 0.5634, 0.028], ["O", "4b", 0.25, 0.6178, 0.3858], ["O", "8c", 0.0161, 0.7442, 0.2403], ["O", "8c", 0.1385, 0.0782, 0.4436]], "relaxed_in": "r²SCAN", "starting_structure": "a measured one from the Crystallography Open Database"}, "values": {"host_band_gap_eV": 2.3, "stable_charges": [1, 0], "transition_levels": [{"charges": "+1/0", "above_valence_band_eV": 2.28, "below_conduction_band_eV": 0.03, "kind": "shallow donor"}]}, "ground_state": {"method": "r²SCAN", "program": "our DFT code", "energy_above_hull_meV_per_atom": 46, "magnetic_order": "none"}, "notes_on_the_results": {"notes": ["VASP then ran HSE06 on three of the defect's structures and on the perfect cell, with the atoms held. Those are the states that were stable in r²SCAN or might become so, and the hybrid hasn't tested any other charge. The valence-band top is the perfect cell's highest level, moved by r²SCAN's step from its k-point to the true top, and the gap of 2.3 eV is HSE06's by our DFT code.", "As the Fermi level rises through the gap, the defect's charge goes from +1 to 0. (+1/0) is shallow: no deeper state of its electron was found, and a hydrogen-like model with a calculated band mass of 0.33 free-electron masses binds it by roughly 0.027 eV. No negative state was found to be stable in the gap (though the crossing (+1/−1) lies only 0.02 eV inside the conduction band).", "Counting from the valence-band top, the study from r²SCAN's energies, in the same gap, has (+1/−1) at 2.17 eV.", "At a charge of +1, it has 1 O at 1.00 Å."]}, "run_times": {"this_property": ["Our DFT code, r²SCAN single point (18 atoms, 32 k-points): 14 s on 4 vCPUs (Intel Xeon 6975P-C).", "Our DFT code, HSE06 single point (18 atoms, 64 k-points): 2.0 min on 16 vCPUs (AMD EPYC).", "Our DFT code, r²SCAN single point with band energies (18 atoms, 64 k-points, bands at 4 k-points): 25 s on 4 vCPUs (Intel Xeon).", "Our DFT code, r²SCAN DFPT Γ-point phonons, permittivity and Born charges with their ground state (18 atoms, 120 k-points, further k-points of its own for the field's response): 1.8 min on 16 vCPUs (AMD EPYC).", "pydefect, finite-size charge corrections, 14 runs: 2 to 3 s each on 4 vCPUs, summing to 31 s.", "Its runs, timed or not, include those on the perfect crystal, and the semilocal search for the defect's structures."]}}